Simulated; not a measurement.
{"property": "how strain changes a hop's barrier", "host": "bixbyite Sc2O3", "formula": "Sc2O3", "defect": "an interstitial Co", "symbol": "Co_i", "method": "Plane-wave PAW DFT, in a supercell of 160 sites with one k-point away from Γ, Gaussian smearing of 0.01 eV and no symmetry, at 0 K and without vibrations, dispersion or spin–orbit coupling. The starts are the lowest form and the highest saddle of the lowest path for long-range travel that a search with elastic bands had found in r²SCAN, without strain and with an older build. r²SCAN relaxed the atoms to 0.005 eV/Å without strain, and to 0.01 at each strain of the series. The saddle, to twice those forces, came from a minimum-mode search that tested its curvature and order once but not its ends, and was mostly followed by relaxations across that mode and our own Newton steps along it. HSE06 and PBEsol each moved the atoms again, without strain. Each method has its own lattice and elastic constants, and its cutoff's middle is 570 eV in r²SCAN, 510 eV in HSE06 and 510 eV in PBEsol. Each relaxed cell was searched for lower electronic states, with an open shell's net spin held. A strained one starts from the unstrained structure and magnetic order, so another form may come lower under strain. Dipoles come from the stress less the perfect supercell's, averaged over the defect's own symmetry. Charged formation energies have Kumagai and Oba's correction, with r²SCAN's static permittivity and its slope in the strain. Their dipoles take the band edge's own slope, in place of the program's estimated offset. A barrier is a plain difference of energies.", "known_error": "This kind missed its check against measurements. The main methods missed five measured migration volumes, all small, by 93% of their mean size on average. Only one was in a host with a gap, germanium, where r²SCAN has the right sign but over twice the size. No saddle's anisotropy was checked. A migration volume can depend on the supercell's size, mostly in oxides and Ge. In r²SCAN a larger supercell changed 13 of 77 migration volumes by over 10% and 0.5 Å³, with a median of 19% among those. Ten of them were among the 32 in oxides, and two among the five in Ge.", "definitions": "Strain and stress are positive in tension. The conventional cell's a lies along x and its b in the plane of x and y, and tensors are listed as xx, yy, zz, yz, xz and xy. The elastic dipole is minus the formation energy's slope in the strain, with the atoms' chemical potentials fixed. The relaxation volume is that energy's slope in the pressure, where 1 Å³ is 6.24 meV/GPa. It's the crystal's change of volume at a fixed number of sites. An atom's listed neighbours are only its nearest, and may leave out bonds that are over about a tenth longer. A charged defect's values depend on where its electrons go, and have the Fermi level tied to the valence band's top unless they name the conduction band. Where a strain splits either edge, dipoles and slopes take its mean. The barrier is the saddle's energy over the lowest form's, which needn't lie beside it, and leaves out the defect's formation. The migration dipole is the saddle's less the mean over the lowest form's orientations, and a positive migration volume means that pressure raises the barrier. Under biaxial strain the crystal is a film on the named plane with a free face, and under uniaxial stress a bar along the named direction with free sides, both by linear elasticity. Slopes are for the printed orientation under each equivalent plane or direction. The series takes at each sign the one that lowers the energy most, as if the defect could turn, and does so for the form and the saddle separately, so it gives the easiest copy of this hop, which needn't be enough for long-range travel. The barrier's slopes hold only while a strain splits the lowest form's orientations by less than kT.", "notes": ["In the search its energy depended noticeably on the supercell's size.", "By the search, a change of spin on the way could lower the barrier.", "This charge needn't be the stable one at a given Fermi level.", "All the methods share a supercell and k-point that needn't have the host's symmetry. Where an unpaired electron has nearly equal orbitals to choose from, that can pick one or turn the dipole.", "In r²SCAN the search for lower electronic states lowered the saddle by 1.05 eV, and the values are for that lower state.", "The series has no value for the saddle at any strain, since its run didn't finish."], "host_crystal": {"space_group": "Ia-3", "a_b_c_Å": {"r²SCAN": [9.834, 9.834, 9.834], "HSE06": [9.825, 9.825, 9.825], "PBEsol": [9.788, 9.788, 9.788]}, "volume_per_atom_Å3": {"r²SCAN": 11.89, "HSE06": 11.85, "PBEsol": 11.72}, "bulk_modulus_GPa": {"r²SCAN": 182, "HSE06": 182, "PBEsol": 179}, "elastic_constants_in_r²SCAN_GPa": {"C11": 288, "C12": 129, "C44": 93}, "band_gap_eV": {"r²SCAN": 4.44, "HSE06": 5.71, "PBEsol": 3.86}, "gap_under_pressure_meV_per_GPa": {"r²SCAN": 8.3, "HSE06": 8.1, "PBEsol": 6.1}}, "lowest_form": {"charge": 3, "net_spin_μB": 0, "structure_in_r²SCAN": {"point_group_within_0.1_Å": "-3", "in_words": "One Co lies between the sites, with 6 O at 1.95 Å and 6 Sc at 2.66 Å.", "nearest_atoms_Å": ["Co 0.00 0.00 0.00", "O 1.12 -0.88 -1.34", "O -0.88 1.33 -1.12", "O -1.12 0.88 1.34", "O 0.88 -1.33 1.12", "O -1.34 -1.12 -0.88", "O 1.34 1.12 0.88", "Sc -0.01 2.64 0.32", "Sc 2.64 -0.32 0.01", "Sc 0.32 0.01 2.64", "Sc 0.01 -2.64 -0.32", "Sc -2.64 0.32 -0.01", "Sc -0.32 -0.01 -2.64"]}, "Bader_charges_and_volumes_in_r²SCAN": "Co +1.28 e and 7.7 Å³; the perfect host's O -1.40 e and 14.1 Å³; the perfect host's Sc +2.10 e and 8.6 Å³", "elastic_dipole_eV": {"r²SCAN": [10.8, 10.8, 10.8, -2.2, -2.2, 2.2], "HSE06": [11.0, 11.0, 11.0, -2.2, -2.2, 2.2], "PBEsol": [10.4, 10.4, 10.4, -1.9, -1.9, 1.9]}, "relaxation_volume_Å3": {"r²SCAN": 9.5, "HSE06": 9.7, "PBEsol": 9.3}, "relaxation_volume_with_the_Fermi_level_at_the_conduction_band_Å3": {"r²SCAN": 13.4, "HSE06": 13.6, "PBEsol": 12.3}}, "saddle": {"charge": 3, "net_spin_μB": 2, "structure_in_r²SCAN": {"point_group_within_0.04_Å": "1", "in_words": "One Co has 3 O at 1.83 to 1.86 Å, 1 O at 2.17 Å and 1 Sc at 2.49 Å, and lies 0.57 Å from a site of Sc, which in the perfect crystal has 6 neighbours at a mean 2.12 Å. One Sc lies between the sites, with 6 O at 2.02 to 2.32 Å, 1 Co at 2.49 Å and 3 Sc at 2.68 to 2.76 Å. The host's other largest moves are Sc by 0.35 Å. The largest moments, in μB, are 1.74 on Co and 0.15 on O.", "nearest_atoms_Å": ["Sc -0.79 -0.58 0.76", "Co 0.79 0.58 -0.76", "O -0.37 1.68 -1.66", "O 1.56 1.77 0.42", "O 1.85 -0.58 -1.76", "O -1.16 1.37 1.05", "O -0.82 -0.87 -1.25", "O 1.24 -0.81 0.84", "O -2.95 -0.59 0.93", "O -0.59 -0.88 2.91", "O -0.93 -2.90 0.58", "Sc -2.27 0.57 2.67", "Sc -2.60 -2.22 -0.49", "Sc 0.47 -2.57 2.20"]}, "Bader_charges_and_volumes_in_r²SCAN": "Co +1.37 e and 9.1 Å³; Sc +2.00 e and 8.5 Å³", "elastic_dipole_eV": {"r²SCAN": [6.5, 11.7, 11.5, 0.7, -5.3, 0.2], "HSE06": [7.1, 11.8, 11.9, 0.4, -6.1, 1.0], "PBEsol": [6.3, 11.2, 11.0, 0.8, -5.3, 0.0]}, "relaxation_volume_Å3": {"r²SCAN": 8.7, "HSE06": 9.0, "PBEsol": 8.5}, "relaxation_volume_with_the_Fermi_level_at_the_conduction_band_Å3": {"r²SCAN": 12.7, "HSE06": 12.9, "PBEsol": 11.5}}, "hop": {"largest_moves_between_its_ends": "Co by (-1.2, -0.2, 0.2) Å and Sc by (-0.2, -0.8, 0.8) Å", "barrier_eV": {"r²SCAN": 2.06, "HSE06": 1.97, "PBEsol": 2.32}, "migration_dipole_eV": {"r²SCAN": [-4.2, 1.0, 0.7, 0.7, -5.3, 0.2], "HSE06": [-3.9, 0.8, 0.8, 0.4, -6.1, 1.0], "PBEsol": [-4.1, 0.7, 0.6, 0.8, -5.3, 0.0]}, "migration_volume_Å3": {"r²SCAN": -0.7, "HSE06": -0.7, "PBEsol": -0.8}, "slopes_of_the_barrier": {"meV_per_%_of_biaxial_strain": {"(0 0 1)": {"r²SCAN": 39, "HSE06": 39, "PBEsol": 39}, "(0 1 0)": {"r²SCAN": 44, "HSE06": 38, "PBEsol": 42}, "(1 0 0)": {"r²SCAN": -55, "HSE06": -50, "PBEsol": -51}}, "meV_per_%_of_strain_under_uniaxial_stress": {"[1 1 0]": {"r²SCAN": 12, "HSE06": 2, "PBEsol": 15}, "[1 -1 0]": {"r²SCAN": 18, "HSE06": 27, "PBEsol": 15}, "[1 0 -1]": {"r²SCAN": -49, "HSE06": -61, "PBEsol": -50}, "[1 0 1]": {"r²SCAN": 82, "HSE06": 90, "PBEsol": 82}, "[0 1 -1]": {"r²SCAN": -12, "HSE06": -14, "PBEsol": -10}, "[0 1 1]": {"r²SCAN": -29, "HSE06": -24, "PBEsol": -29}}}, "classical_rates_with_an_assumed_prefactor_of_1e13_per_s": {"at_400_°C": {"log10_of_hops_per_s": {"r²SCAN": -2.4, "HSE06": -1.7, "PBEsol": -4.4}, "factor_at_1_GPa_of_pressure": {"r²SCAN": 1.1, "HSE06": 1.1, "PBEsol": 1.1}, "range_of_the_methods_in_decades": 2.7}}}, "agreement_of_the_methods": "Each of the defect's volumes and slopes has 3 methods. Of the 14 that aren't close to zero, they agree on every sign, and their range is a median 13% of the largest size.", "series_in_r²SCAN": {"hydrostatic_pressure": {"volume_change_%": [-1.5, 0.0, 1.5], "pressure_GPa": [2.83, 0.0, -2.64], "lowest_form": {"mean_distance_from_Co_to_its_6_nearest_O_Å": [1.95, 1.953, 1.956]}, "saddle": {"mean_distance_from_Co_to_its_3_nearest_O_Å": [null, 1.845, null]}, "barrier_eV": [null, 2.058, null]}, "biaxial_strain_on_(0 0 1)_unless_another_is_named": {"strain_%": [-2.0, -1.0, 0.0, 1.0, 2.0], "stress_GPa": [-6.42, -3.11, 0.0, 2.92, 5.64], "volume_change_per_unit_strain": 1.1, "lowest_form": {"mean_distance_from_Co_to_its_6_nearest_O_Å": [1.948, 1.951, 1.953, 1.955, 1.957]}, "saddle": {"mean_distance_from_Co_to_its_3_nearest_O_Å": [null, null, 1.845, null, null]}, "barrier_eV": [null, null, 2.058, null, null]}, "uniaxial_stress_along_[1 1 0]_unless_another_is_named": {"strain_%": [-1.0, 0.0, 1.0], "stress_GPa": [-2.34, 0.0, 2.25], "volume_change_per_unit_strain": 0.42, "lowest_form": {"direction": ["[1 -1 0]", null, "[1 1 0]"], "mean_distance_from_Co_to_its_6_nearest_O_Å": [1.951, 1.953, 1.953]}, "saddle": {"mean_distance_from_Co_to_its_3_nearest_O_Å": [null, 1.845, null]}, "barrier_eV": [null, 2.058, null]}}, "run_times": ["r²SCAN relaxation and search for lower states of the perfect supercell, in the DFT code (160 atoms): 311 s on 8 vCPUs (AMD EPYC).", "r²SCAN relaxation and search for lower states, in the DFT code (161 atoms): 932 s on 8 vCPUs (AMD EPYC 9755).", "r²SCAN relaxations and searches for lower states under strain of the perfect supercell, in the DFT code, 8 runs (160 atoms): 551 to 1,122 s each on 8 vCPUs (AMD EPYC).", "r²SCAN relaxations and searches for lower states under strain, in the DFT code (161 atoms): 6,336 s on 8 vCPUs (AMD EPYC 9755).", "r²SCAN saddle search and search for lower states, in the DFT code (161 atoms): 8,831 s on 8 vCPUs (AMD EPYC 9755).", "r²SCAN saddle searches and searches for lower states under strain, in the DFT code (161 atoms): 3,391 s on 8 vCPUs (AMD EPYC 9755).", "HSE06 relaxation and search for lower states of the perfect supercell, in the DFT code (160 atoms): 33 s on one H200.", "HSE06 relaxation and search for lower states, in the DFT code (161 atoms): 56 s on one H100.", "HSE06 saddle search and search for lower states, in the DFT code (161 atoms): 90 s on one H100.", "PBEsol relaxation and search for lower states of the perfect supercell, in the DFT code (160 atoms): 114 s on 8 vCPUs (AMD EPYC).", "PBEsol relaxation and search for lower states, in the DFT code (161 atoms): 369 s on 8 vCPUs (AMD EPYC 9755).", "PBEsol saddle search and search for lower states, in the DFT code (161 atoms): 402 s on 8 vCPUs (AMD EPYC 9755)."]}